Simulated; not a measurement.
{"formula": "SrLa2Mn6Ge6", "space_group": "I4/mmm", "property": "altermagnetism and spin splitting", "method": {"name": "r²SCAN", "program": "dft", "known_error": "Its classing of a given order agreed with a second analysis for all 137 antiferromagnets in our tests, so it is as sure as the calculated order and structure."}, "notes": ["These values belong to the calculated collinear order, which may well not be the real one, and another order would have others.", "The remaining notes are on the crystal's structure and ground state.", "r²SCAN can give a metal moments that are too large, or that the real one lacks, and can choose the wrong order.", "r²SCAN's large moments on Mn made several metals' volumes over 5% too large in our tests."], "values": {"is_altermagnet": false, "largest_spin_moment_within_a_sphere_μB": 3.74, "best_other_order_less_best_altermagnet_meV_per_magnetic_atom": -4.1}, "structure": {"cell": {"a": 4.264, "c": 32.855}, "sites": [["Sr", "2a", 0, 0, 0], ["La", "4e", 0, 0, 0.3329], ["Mn", "4d", 0, 0.5, 0.25], ["Mn", "8g", 0, 0.5, 0.0857], ["Ge", "4e", 0, 0, 0.1286], ["Ge", "4e", 0, 0, 0.2073], ["Ge", "4e", 0, 0, 0.4574]], "relaxed_in": "r²SCAN", "starting_structure": "a calculated one, made by putting other elements into a structure from the Materials Project or the Crystallography Open Database and relaxing it with the learned potential PET-OMat"}, "ground_state": {"method": "r²SCAN", "program": "dft", "energy_above_hull_meV_per_atom": 4, "magnetic_order": "antiferromagnetic"}, "notes_on_the_results": {"notes": ["In the calculated order, spins are opposed in all of the Mn1–Mn1 pairs at 3.01 Å and in all of the Mn2–Mn2 pairs at 3.01 Å. An element's sites are numbered as they come in the structure. The real crystal's pattern can be another.", "It isn't an altermagnet, since a translation takes one spin's atoms to the other's, which makes the two spins' bands the same at every k-point. Of the orders that were searched, the best altermagnet lies 4.1 meV per Mn higher. That compares the best order of each sort on the structure and k-points of the search's rougher runs, and so leaves out what each gains by relaxing. The two oppose about the same shares of the near pairs of spins, so a list of orders by those shares may show them as one."]}}